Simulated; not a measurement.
{"formula": "Mg2Ga5Al2", "space_group": "P-1", "property": "electric field gradients and quadrupole couplings", "method": {"name": "r²SCAN", "program": "dft", "known_error": "In our tests on 74 crystals, 83 quadrupole couplings of various elements lay typically 10% from the measured ones, and within 25% four times in five, though small ones can be far off."}, "notes": ["The gradients are for atoms at rest. Vzz is the tensor's principal value of largest size. A coupling is the size of eQVzz/h, for the isotope's tabulated quadrupole moment Q (Stone, IAEA, INDC(NDS)-0833, 2021). A site's number counts its element's sites in the structure's order.", "The remaining notes are on the crystal's structure and ground state.", "The crystal's structure is within 0.1 Å of space group C2/m."], "caution": "Some of these results are doubtful; see the notes after them.", "structure": {"cell": {"a": 3.012, "b": 6.376, "c": 9.527, "alpha": 102.92, "beta": 98.91, "gamma": 103.51}, "sites": [["Mg", "2i", 0.3997, 0.698, 0.1023], ["Ga", "1a", 0, 0, 0], ["Ga", "2i", 0.1862, 0.599, 0.7721], ["Ga", "2i", 0.4125, 0.2284, 0.5917], ["Al", "2i", 0.1941, 0.0871, 0.3047]], "relaxed_in": "r²SCAN", "starting_structure": "a calculated one from the Alexandria database"}, "values": {"sites": {"Mg": {"Vzz_1e21_V_per_m2": -0.26, "asymmetry": 0.21, "isotope": "25Mg", "quadrupole_coupling_size_MHz": 1.28, "highest_NQR_line_MHz": 0.379}, "Ga1": {"Vzz_1e21_V_per_m2": -8.87, "asymmetry": 0.4, "isotope": "69Ga", "quadrupole_coupling_size_MHz": 36.7, "highest_NQR_line_MHz": 18.8}, "Ga2": {"Vzz_1e21_V_per_m2": -7.2, "asymmetry": 0.19, "isotope": "69Ga", "quadrupole_coupling_size_MHz": 29.8, "highest_NQR_line_MHz": 15.0}, "Ga3": {"Vzz_1e21_V_per_m2": -7.25, "asymmetry": 0.09, "isotope": "69Ga", "quadrupole_coupling_size_MHz": 30.0, "highest_NQR_line_MHz": 15.0}, "Al": {"Vzz_1e21_V_per_m2": -0.78, "asymmetry": 0.94, "Vzz_axis": "at 27° to its shortest bond (to Ga)", "isotope": "27Al", "quadrupole_coupling_size_MHz": 2.77, "highest_NQR_line_MHz": 0.739}}}, "ground_state": {"method": "r²SCAN", "program": "dft", "energy_above_hull_meV_per_atom": 145, "magnetic_order": "none"}, "notes_on_the_results": {"notes": ["By Löwdin's projections, Al's p orbital along the axis of Vzz holds 0.70 electrons, and the two across it 0.71 each on average. These counts move charge from anions to cations, so they compare only between sites with like neighbours, and to about 0.03 electron. In our tests an imbalance of under 0.2 electron followed the gradient poorly.", "At Mg, Ga1, Ga2 and Ga3, a coarser mesh of k-points may change the gradient by up to a quarter, or by 0.04 × 10²¹ V/m² where it is small.", "Where the asymmetry is near 1, Vzz's sign and axis say little."]}, "run_times": {"this_property": ["r²SCAN single point with electric field gradients, 2 runs (9 atoms): 19 s (1,280 k-points) and 26 s (2,548 k-points) on 16 vCPUs (AMD EPYC).", "r²SCAN single point (9 atoms, 624 k-points): 28 s on 16 vCPUs (Intel Xeon).", "Together these used 19 vCPU-minutes."]}}